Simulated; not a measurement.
{"formula": "Sr3Ni2O6", "space_group": "R-3c", "property": "effective masses", "method": {"name": "r²SCAN+U without spin–orbit coupling or phonons, as the bare bands' conductivity masses, averaged over each edge's carriers at 300 K", "program": "The DFT code and BoltzTraP2 26.3.1"}, "notes": ["A carrier's mass is the harmonic mean over directions.", "The distance to the next band is the least at one k-point, among the states within 0.1 eV of the edge.", "A density-of-states mass is that of one band with both spins which would hold as many carriers.", "The moments are held in their order, which a real crystal may have lost at 300 K. Another order, even of nearly the same energy, can halve or double a heavy mass.", "These masses can depend strongly on the U, and with the same U two codes differed by a quarter in one of our tests. Real carriers in such a crystal may hop as small polarons, which are left out.", "Coordinates of k are in the reciprocal axes of the conventional cell.", "The remaining notes are on the crystal's structure and ground state.", "In our tests on oxides of divalent Mn or Ni, the gap in r²SCAN with a U was mostly too narrow, by up to 1.8 eV.", "r²SCAN+U can choose the wrong magnetic order, or give one to a crystal that really has none."], "caution": "Some of these results are doubtful; see the notes after them.", "structure": {"cell": {"a": 9.486, "c": 10.777}, "sites": [["Sr", "18e", 0.3663, 0, 0.25], ["Ni", "6a", 0, 0, 0.25], ["Ni", "6b", 0, 0, 0], ["O", "36f", 0.0252, 0.1691, 0.3917]], "relaxed_in": "r²SCAN+U (U = 2.4 eV on Ni)", "starting_structure": "a guess, made by putting other elements into another crystal's structure, and relaxing or resizing it with learned potentials"}, "values": {"electron_mass_mₑ": 7.1, "electron_masses_by_direction_mₑ": {"in the ab plane": 6.7, "along c": 8.0}, "electron_density_of_states_mass_mₑ": 12, "effective_density_of_conduction_states_at_300_K_per_cm3": 9.9e+20, "conduction_bottom_at": "Γ", "distance_to_the_next_conduction_band_of_its_spin_eV": 0.0, "distance_to_the_conduction_bottom_of_the_other_spin_eV": 0.07, "hole_mass_mₑ": 3.4, "hole_masses_by_direction_mₑ": {"in the ab plane": 7.3, "along c": 1.6}, "hole_density_of_states_mass_mₑ": 7.1, "effective_density_of_valence_states_at_300_K_per_cm3": 4.8e+20, "valence_top_at": "zone-boundary point k = (0.5, 0.5, 0)", "distance_to_the_next_valence_band_of_its_spin_eV": 0.0, "distance_to_the_valence_top_of_the_other_spin_eV": 0.06}, "ground_state": {"method": "r²SCAN+U", "program": "dft", "energy_above_hull_meV_per_atom": 0, "magnetic_order": "ferromagnetic", "kind_of_order_is_decided_in_this_method": false}, "notes_on_the_results": {"notes": ["Two bands of one spin meet at the conduction bottom.", "The gap of these bands, 1.73 eV, is well under HSE06's, 2.91, but HSE06 can overstate the gaps of such compounds, so either may be the nearer.", "The remaining notes are on the crystal's structure and ground state.", "The magnetic order is undecided, since the lowest states are too close to rank with confidence.", "The gap depends on the order: in r²SCAN+U and on the same k-points, another state, with opposed spins and no net moment, has a gap that is 0.06 eV wider."], "on_the_method": {"known_error": "We have no test on magnets or on bands as narrow as its electrons' and holes', whose masses depend strongly on the functional and the U, and whose real carriers often hop as small polarons."}}, "run_times": {"this_property": ["r²SCAN+U single point with band energies, 6 runs (22 atoms, 128 k-points, spin-polarised): from 15 s (bands at 1 k-point) to 91 s (bands at 320 k-points) on 16 vCPUs (AMD EPYC), summing to 4.4 min.", "BoltzTraP2, band interpolation and Boltzmann transport (22 atoms, 20 bands, 428 irreducible k-points): 8 s on 4 vCPUs (AMD EPYC).", "Together these used 71 vCPU-minutes."]}}